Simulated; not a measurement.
{"material": "amorphous SiO₂/largely crystalline HfO₂ with an oxide layer of 75% P and 25% La", "family": "dipole layers between amorphous silica and largely crystalline hafnia", "design": {"dopant": "La", "codopant": "P", "share": 75}, "added_cations_1e14_per_cm2": {"La": 1.81, "P": 5.44}, "method": "Learned potentials made this structure. NEP89 quenched the two films, and PET-MAD relaxed them, and then, with every mass set to 25 u, melted the middle of the stack at 5000 K, held it at 3200 K for 4.5 ps, cooled it to 1400 K in 9 ps and then to 100 K, and relaxed it. r²SCAN at 500 eV (PAW, Γ point, dipole correction) then relaxed it for up to 12 steps, towards 0.12 eV/Å. Atoms tagged 0 stayed where the potentials put them, and those tagged 2 moved as one body. The undoped stacks' and crystalline oxides' values were calculated beforehand in the DFT code, with the same PAW files. A threshold shift is the vacuum step of a blank, which is the same stack with a layer of HfO₂, less this stack's. In trials with P alone, no chain of bonds joined the silica to the hafnia in 3 of 16 cells. The shift of such a cell is that of two separate faces with the oxide between them, and not of a bonded gate stack.", "check_against_measurements": "This method missed its check: for six elements, differences between mean shifts were 0.32 V off, where 0.25 was allowed and predicting no change gives 0.44. That supports a large change's direction, and not its size. The other quantities are unchecked. No measured shift was compared for P.", "limits": "There is no silicon channel, gate metal or fixed charge, and the layer was put at the interface by hand. The potentials have no explicit long-range electrostatics. PET-MAD's energies favour large dipoles more than r²SCAN's do, so it probably exaggerates differences between layers. The slab's free faces can set its gap. The melt's height is fixed by an assumed volume for each oxide, which the added thickness mostly repeats.", "note": "This is one small glass. Its step scatters from glass to glass by 0.6 to 1.2 V, depending on the layer, so only the mean of many is a prediction. A state's shares are as the DFT code divides it among the atoms, and another division would give other shares.", "zero_of_the_shifts": "The blank only adds HfO₂ to HfO₂, which should shift nothing, yet its vacuum step lies 0.26 ± 0.05 V from that of the stack with no layer, for an unknown cause. So the zero of these shifts is unsure by about that much, and those from the blank were mostly more negative than the measured ones.", "threshold_shift_of_all_cells_V": {"mean": -0.51, "standard_error": 0.103, "cells": 127, "mean_from_the_stack_with_no_layer": -0.246}, "r2SCAN": {"vacuum_step_hafnia_less_silica_eV": -0.974, "slab_gap_eV": 4.248, "highest_filled_state_shares": {"O": 0.94, "Si": 0.0, "Hf": 0.01, "La": 0.03, "P": 0.02}, "lowest_empty_state_shares": {"O": 0.39, "Si": 0.0, "Hf": 0.61, "La": 0.0, "P": 0.0}, "threshold_shift_V": -0.292, "largest_force_left_eV_per_angstrom": 0.058, "dopants": {"La": {"effective_coordination_number": 5.22, "oxygen_bond_angstrom": 2.417, "share_of_its_oxygens_on_Si": 0.36, "share_of_its_oxygens_on_Hf": 0.27}, "P": {"effective_coordination_number": 3.94, "oxygen_bond_angstrom": 1.537, "share_of_its_oxygens_on_Si": 0.12, "share_of_its_oxygens_on_Hf": 0.71}}, "Si_O_Si_bridges": 44, "oxygens_on_one_Si": 8, "O_O_bonds": 0}, "structure_from_the_learned_potentials": {"cell_angstrom": [10.5, 10.5, 30.0], "elements": "O O Si O O O O O O Si Si O Si Si Si O O O Si O O O Si O O O Si Si O O Si O O O Si O Si O O Si O O O O O Si O Si O Si Si O O Si Si Si O O O O O Si O O O O Si Si O O O O Hf O O Hf Hf O O Hf O O O Hf O O O O O O O O O Hf O O O Hf Hf O O Hf O Hf O O Hf O Hf O Hf O O O Hf O Hf Hf O O O O O Hf Hf O Hf Hf Hf Hf O O O O O O Hf O O O O Hf O O O O La O O O P O P O O O O P O O P P O O La O O O O P", "tags": "01111011100000101111101111100001011011100010001001100011011011101101010121122121111122211211222211222111122221212111122222112112111111221122222211111111111111111111111111", "positions_angstrom": [[4.499, 5.243, 8.016], [1.938, 2.792, 9.774], [7.376, 2.899, 13.362], [8.052, 6.476, 13.874], [4.171, 8.358, 12.364], [5.368, 9.921, 7.845], [7.202, 4.352, 12.652], [9.995, 0.302, 10.029], [0.176, 6.214, 9.858], [0.792, 3.009, 8.666], [7.914, 2.068, 6.392], [8.447, 5.785, 8.525], [2.76, 0.124, 5.651], [0.438, 2.083, 5.881], [9.107, 6.557, 9.797], [2.792, 8.955, 5.238], [1.494, 4.682, 11.639], [8.982, 8.184, 9.604], [1.532, 5.972, 10.663], [8.528, 5.999, 11.184], [2.076, 7.398, 11.178], [0.823, 3.657, 5.497], [5.795, 8.504, 12.522], [6.088, 1.02, 9.855], [10.276, 8.826, 11.748], [7.932, 9.912, 11.285], [1.712, 3.048, 11.398], [3.788, 9.513, 8.039], [1.086, 4.467, 7.947], [6.609, 2.054, 5.387], [2.963, 7.455, 6.069], [6.39, 7.072, 11.978], [4.731, 3.863, 5.761], [8.143, 1.886, 11.044], [3.931, 6.272, 9.093], [4.02, 1.155, 5.233], [10.108, 1.504, 14.323], [2.905, 2.42, 12.231], [5.717, 10.07, 11.874], [8.201, 5.135, 7.068], [9.337, 1.757, 5.638], [6.716, 5.608, 6.499], [0.264, 2.317, 11.667], [8.079, 3.522, 7.096], [2.84, 0.066, 7.271], [6.01, 0.874, 8.261], [4.498, 7.385, 9.994], [5.057, 2.26, 5.919], [9.622, 5.495, 6.298], [9.655, 1.834, 10.563], [6.903, 0.73, 11.293], [3.342, 8.028, 7.546], [1.396, 0.926, 5.191], [5.08, 5.308, 6.486], [3.22, 8.574, 11.03], [7.521, 5.968, 12.455], [7.493, 1.018, 7.582], [2.271, 9.825, 11.883], [0.283, 0.308, 13.424], [1.676, 6.366, 6.086], [2.625, 5.553, 9.538], [0.892, 9.505, 12.678], [9.843, 2.924, 9.368], [4.261, 6.503, 5.688], [3.355, 9.5, 9.633], [0.904, 2.479, 14.639], [0.707, 5.04, 6.435], [9.299, 9.434, 10.607], [0.707, 1.94, 7.463], [8.318, 2.502, 18.049], [5.08, 1.998, 7.532], [6.404, 1.747, 12.644], [8.941, 4.742, 23.27], [5.413, 10.169, 21.109], [3.99, 8.374, 17.799], [3.69, 2.155, 24.375], [7.19, 2.156, 24.377], [6.944, 10.26, 18.988], [5.438, 6.104, 24.75], [2.636, 10.148, 17.229], [3.218, 8.117, 20.276], [1.523, 9.091, 18.661], [8.95, 5.085, 21.296], [0.024, 1.107, 20.614], [0.186, 8.878, 22.994], [8.942, 3.3, 24.799], [3.689, 8.877, 22.991], [6.913, 1.004, 16.402], [5.681, 2.212, 20.379], [3.693, 6.156, 22.792], [3.919, 9.482, 15.716], [6.776, 3.074, 14.904], [7.184, 8.876, 22.992], [8.934, 9.99, 23.277], [7.187, 6.158, 22.792], [8.935, 0.856, 24.749], [4.139, 5.422, 18.776], [0.168, 5.803, 20.42], [5.437, 9.994, 23.28], [7.194, 3.627, 22.983], [1.938, 3.297, 24.793], [5.255, 3.685, 18.979], [5.436, 4.946, 21.059], [9.568, 7.235, 17.76], [2.05, 5.226, 21.015], [0.19, 6.158, 22.79], [5.442, 4.744, 23.268], [5.438, 0.859, 24.756], [0.186, 7.401, 24.38], [8.922, 10.354, 21.197], [3.688, 7.402, 24.38], [2.235, 1.449, 16.523], [8.933, 8.546, 24.804], [8.32, 6.408, 16.61], [7.752, 7.83, 15.275], [3.78, 0.126, 18.96], [7.287, 6.042, 20.653], [0.188, 2.154, 24.374], [1.937, 6.102, 24.746], [3.692, 3.626, 22.982], [1.938, 0.855, 24.747], [0.185, 0.907, 22.79], [4.807, 1.595, 15.24], [7.162, 0.825, 20.698], [7.184, 7.401, 24.381], [10.156, 0.641, 18.77], [3.588, 1.441, 20.511], [1.937, 9.989, 23.275], [8.687, 0.476, 17.382], [3.83, 6.151, 20.605], [1.736, 2.048, 20.816], [0.734, 6.252, 18.525], [9.959, 4.118, 19.22], [3.549, 2.855, 19.168], [3.695, 0.907, 22.792], [1.937, 8.545, 24.803], [5.296, 9.165, 19.323], [6.072, 8.242, 16.566], [7.185, 0.907, 22.793], [0.19, 3.627, 22.98], [5.435, 8.548, 24.809], [1.941, 4.741, 23.268], [8.938, 6.104, 24.748], [5.44, 3.302, 24.795], [1.102, 9.485, 16.072], [8.699, 2.382, 20.481], [4.056, 0.806, 13.219], [8.888, 2.326, 13.623], [9.606, 0.944, 15.735], [1.764, 10.028, 20.988], [8.654, 3.375, 19.226], [7.395, 4.34, 19.371], [6.028, 2.148, 15.929], [1.322, 8.398, 13.86], [4.017, 6.919, 15.736], [0.607, 7.087, 15.989], [6.384, 8.705, 14.004], [1.788, 8.728, 20.115], [5.779, 7.405, 20.179], [0.935, 3.598, 16.938], [0.504, 8.389, 15.188], [4.565, 8.185, 16.326], [5.66, 3.068, 17.125], [8.765, 6.926, 19.592], [2.386, 5.524, 16.962], [8.78, 8.971, 17.187], [2.909, 3.695, 15.51], [9.565, 8.645, 14.757], [0.753, 7.785, 20.661], [1.746, 2.815, 15.932]]}, "structure_after_r2SCAN": {"cell_angstrom": [10.5, 10.5, 30.0], "elements": "O O Si O O O O O O Si Si O Si Si Si O O O Si O O O Si O O O Si Si O O Si O O O Si O Si O O Si O O O O O Si O Si O Si Si O O Si Si Si O O O O O Si O O O O Si Si O O O O Hf O O Hf Hf O O Hf O O O Hf O O O O O O O O O Hf O O O Hf Hf O O Hf O Hf O O Hf O Hf O Hf O O O Hf O Hf Hf O O O O O Hf Hf O Hf Hf Hf Hf O O O O O O Hf O O O O Hf O O O O La O O O P O P O O O O P O O P P O O La O O O O P", "tags": "01111011100000101111101111100001011011100010001001100011011011101101010121122121111122211211222211222111122221212111122222112112111111221122222211111111111111111111111111", "positions_angstrom": [[4.499, 5.243, 8.016], [1.915, 2.789, 9.791], [7.218, 2.984, 13.305], [7.87, 6.539, 13.864], [4.061, 8.439, 12.33], [5.368, 9.921, 7.845], [7.045, 4.425, 12.569], [9.924, 0.32, 9.961], [0.138, 6.203, 9.858], [0.792, 3.009, 8.666], [7.914, 2.068, 6.392], [8.447, 5.785, 8.525], [2.76, 0.124, 5.651], [0.438, 2.083, 5.881], [9.079, 6.58, 9.787], [2.792, 8.955, 5.238], [1.438, 4.676, 11.649], [8.948, 8.197, 9.53], [1.491, 5.956, 10.664], [8.469, 6.086, 11.189], [2.005, 7.397, 11.167], [0.823, 3.657, 5.497], [5.688, 8.558, 12.438], [6.029, 1.078, 9.837], [10.168, 8.844, 11.686], [7.852, 9.93, 11.206], [1.645, 3.043, 11.408], [3.788, 9.513, 8.039], [1.086, 4.467, 7.947], [6.609, 2.054, 5.387], [2.963, 7.455, 6.069], [6.289, 7.134, 11.912], [4.731, 3.863, 5.761], [8.09, 1.9, 10.998], [3.916, 6.242, 9.113], [4.02, 1.155, 5.233], [9.924, 1.587, 14.242], [2.812, 2.401, 12.264], [5.644, 10.104, 11.789], [8.201, 5.135, 7.068], [9.337, 1.757, 5.638], [6.716, 5.608, 6.499], [0.19, 2.319, 11.636], [8.079, 3.522, 7.096], [2.84, 0.066, 7.271], [6.01, 0.874, 8.261], [4.449, 7.392, 9.984], [5.057, 2.26, 5.919], [9.622, 5.495, 6.298], [9.599, 1.849, 10.513], [6.841, 0.764, 11.254], [3.342, 8.028, 7.546], [1.396, 0.926, 5.191], [5.08, 5.308, 6.486], [3.102, 8.602, 11.004], [7.41, 6.035, 12.418], [7.493, 1.018, 7.582], [2.126, 9.847, 11.844], [0.083, 0.364, 13.358], [1.676, 6.366, 6.086], [2.613, 5.523, 9.569], [0.736, 9.567, 12.63], [9.824, 2.945, 9.335], [4.261, 6.503, 5.688], [3.304, 9.519, 9.623], [0.722, 2.549, 14.56], [0.707, 5.04, 6.435], [9.219, 9.457, 10.529], [0.707, 1.94, 7.463], [7.983, 2.662, 17.952], [5.08, 1.998, 7.532], [6.32, 1.778, 12.591], [8.565, 4.931, 23.179], [5.047, 10.35, 21.026], [3.676, 8.544, 17.695], [3.314, 2.344, 24.285], [6.814, 2.345, 24.287], [6.594, 10.414, 18.912], [5.063, 6.294, 24.66], [2.341, 10.301, 17.147], [2.85, 8.277, 20.181], [1.172, 9.247, 18.561], [8.573, 5.247, 21.207], [-0.334, 1.3, 20.519], [-0.19, 9.068, 22.903], [8.566, 3.489, 24.709], [3.313, 9.067, 22.9], [6.594, 1.136, 16.32], [5.322, 2.396, 20.289], [3.318, 6.345, 22.701], [3.669, 9.668, 15.621], [6.582, 3.189, 14.828], [6.808, 9.066, 22.902], [8.558, 10.18, 23.186], [6.812, 6.347, 22.701], [8.559, 1.045, 24.659], [3.773, 5.586, 18.688], [-0.187, 5.96, 20.352], [5.061, 10.183, 23.189], [6.818, 3.817, 22.893], [1.563, 3.486, 24.702], [4.898, 3.856, 18.876], [5.072, 5.114, 20.964], [9.28, 7.43, 17.735], [1.689, 5.394, 20.952], [-0.186, 6.348, 22.7], [5.066, 4.933, 23.178], [5.062, 1.048, 24.666], [-0.19, 7.59, 24.289], [8.556, 10.549, 21.109], [3.312, 7.591, 24.289], [1.964, 1.62, 16.524], [8.558, 8.735, 24.714], [8.053, 6.549, 16.615], [7.511, 7.926, 15.235], [3.436, 0.283, 18.885], [6.93, 6.211, 20.557], [-0.188, 2.344, 24.283], [1.562, 6.291, 24.656], [3.316, 3.815, 22.891], [1.562, 1.045, 24.656], [-0.19, 1.096, 22.7], [4.533, 1.809, 15.125], [6.799, 1.002, 20.603], [6.808, 7.591, 24.29], [9.819, 0.812, 18.683], [3.242, 1.609, 20.415], [1.562, 10.178, 23.184], [8.385, 0.643, 17.269], [3.47, 6.319, 20.512], [1.389, 2.214, 20.724], [0.421, 6.4, 18.483], [9.607, 4.274, 19.146], [3.204, 3.006, 19.049], [3.32, 1.096, 22.702], [1.562, 8.734, 24.712], [4.949, 9.329, 19.252], [5.771, 8.339, 16.472], [6.809, 1.097, 22.703], [-0.186, 3.816, 22.889], [5.059, 8.738, 24.718], [1.566, 4.93, 23.178], [8.562, 6.293, 24.658], [5.064, 3.491, 24.704], [0.819, 9.669, 15.974], [8.32, 2.56, 20.386], [3.959, 0.745, 13.18], [8.74, 2.457, 13.548], [9.352, 1.059, 15.642], [1.407, 10.192, 20.89], [8.294, 3.546, 19.125], [7.043, 4.519, 19.256], [5.757, 2.317, 15.84], [1.1, 8.476, 13.841], [3.675, 7.099, 15.637], [0.304, 7.273, 15.974], [6.202, 8.794, 13.939], [1.424, 8.892, 20.021], [5.408, 7.574, 20.115], [0.586, 3.737, 16.818], [0.224, 8.544, 15.128], [4.268, 8.339, 16.229], [5.38, 3.24, 17.026], [8.423, 7.104, 19.531], [2.05, 5.69, 16.878], [8.466, 9.136, 17.065], [2.636, 3.86, 15.505], [9.299, 8.775, 14.653], [0.382, 7.961, 20.569], [1.476, 2.96, 15.881]]}, "run_times": ["melt and quench of 2 cells with the learned potential PET-MAD, 64 runs (170 atoms): 2,454 to 5,757 s each on 4 vCPUs (AMD EPYC, Intel Xeon).", "r²SCAN relaxation, 128 runs (170 atoms): 108 to 1,222 s each on 16 vCPUs (AMD EPYC, Intel Xeon).", "HSE06 single point, 4 runs (170 atoms): 408 to 921 s each on 16 vCPUs (AMD EPYC, Intel Xeon)."]}